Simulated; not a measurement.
{"formula": "C14H24CuN2O10S4", "space_group": "P-1", "property": "effective masses", "method": {"name": "r²SCAN+rVV10 without spin–orbit coupling or phonons, as the bare bands' conductivity masses, averaged over each edge's carriers at 300 K", "program": "The DFT code and BoltzTraP2 26.3.1", "known_error": "We have no test on magnets or on bands as narrow as its electrons' and holes', whose masses depend strongly on the functional, and whose real carriers often hop as small polarons."}, "notes": ["A carrier's mass is the harmonic mean over directions.", "The distance to the next band is the least at one k-point, among the states within 0.1 eV of the edge.", "A density-of-states mass is that of one band with both spins which would hold as many carriers.", "The moments are held in their order, which a real crystal may have lost at 300 K. Another order, even of nearly the same energy, can halve or double a heavy mass.", "Values are capped at 50 mₑ. A heavier mass is only rough, and the interpolation's noise can make it far too light.", "Coordinates of k are in the reciprocal axes of the conventional cell.", "The remaining notes are on the crystal's structure and ground state.", "r²SCAN binds monovalent Cu in oxides too weakly against divalent Cu and the metal, by about 0.1 eV for each Cu atom in our test against measurement. So it makes Cu₂O unstable against CuO and Cu, though the real one is stable.", "Without a U, the gap in r²SCAN+rVV10 of a compound with moments on an open d shell can be several times too narrow.", "r²SCAN+rVV10 can choose the wrong magnetic order, or give one to a crystal that really has none."], "caution": "Some of these results are doubtful; see the notes after them.", "structure": {"cell": {"a": 7.305, "b": 7.693, "c": 10.25, "alpha": 70.98, "beta": 83.41, "gamma": 77.27}, "sites": [["N", "2i", 0.0942, 0.1808, 0.0647], ["H", "2i", 0.0586, 0.5072, 0.7635], ["H", "2i", 0.0636, 0.8807, 0.3603], ["H", "2i", 0.0865, 0.2247, 0.5013], ["H", "2i", 0.1689, 0.7197, 0.8599], ["H", "2i", 0.1477, -0.0242, 0.5918], ["H", "2i", 0.2697, 0.6274, 0.5124], ["H", "2i", 0.365, 0.0969, -0.003], ["H", "2i", 0.3518, 0.6031, 0.6513], ["H", "2i", 0.4464, 0.2252, 0.5467], ["H", "2i", 0.4643, -0.0206, 0.6406], ["H", "2i", 0.5001, 0.3043, 0.0857], ["H", "2i", 0.53, 0.1358, 0.7171], ["Cu", "1a", 0, 0, 0], ["C", "2i", 0.0225, 0.7094, 0.8702], ["C", "2i", 0.04, 0.4092, 0.183], ["C", "2i", 0.0815, 0.1141, 0.6], ["C", "2i", 0.23, 0.4159, 0.1672], ["C", "2i", 0.2772, 0.1875, 0.0504], ["C", "2i", 0.3514, 0.3035, 0.1], ["C", "2i", 0.4356, 0.1214, 0.6479], ["O", "2i", 0.2054, 0.006, 0.8543], ["O", "2i", 0.213, 0.7586, 0.1601], ["O", "2i", 0.2562, 0.5109, 0.3814], ["O", "2i", 0.2715, 0.6919, 0.5794], ["O", "2i", 0.514, 0.5434, 0.2053], ["S", "2i", 0.2026, 0.1695, 0.7181], ["S", "2i", 0.3111, 0.5702, 0.2343]], "relaxed_in": "r²SCAN+rVV10", "starting_structure": "a measured one from the Crystallography Open Database"}, "values": {"electron_mass_mₑ": "over 50", "electron_masses_by_direction_mₑ": {"along b": 34, "at 18° from the normal to the ab plane": "over 50", "at 20° from the normal to the bc plane": "over 50"}, "electron_density_of_states_mass_mₑ": 12, "effective_density_of_conduction_states_at_300_K_per_cm3": 9.8e+20, "conduction_bottom_at": "zone-boundary point k = (0, 0.5, 0.5)", "distance_to_the_next_conduction_band_of_its_spin_eV": 1.26, "distance_to_the_conduction_bottom_of_the_other_spin_eV": 1.23, "hole_mass_mₑ": 16, "hole_masses_by_direction_mₑ": {"along b": 6.2, "at 13° from [10−1]": 44, "at 27° from the normal to the bc plane": "over 50"}, "hole_density_of_states_mass_mₑ": 6.2, "effective_density_of_valence_states_at_300_K_per_cm3": 3.9e+20, "valence_top_at": "zone-boundary point k = (0, 0, 0.5)", "distance_to_the_next_valence_band_of_its_spin_eV": 0.64, "distance_to_the_valence_top_of_the_other_spin_eV": 0.27}, "ground_state": {"method": "r²SCAN+rVV10", "program": "dft", "energy_above_hull_meV_per_atom": 219, "magnetic_order": "ferromagnetic", "kind_of_order_is_decided_in_this_method": false}, "notes_on_the_results": {"notes": ["Electrons, whose edge lies at the zone-boundary point k = (0, 0.5, 0.5): 33.9 mₑ along b, 1100 at 18° from the normal to the ab plane and 2200 at 20° from the normal to the bc plane, with a harmonic mean of 97. Their density-of-states mass, that of one band with both spins which would hold as many carriers as all their valleys do, is 11.5 mₑ. At the edge's own wavevector, the next band of its spin lies 1.26 eV higher. Among the states within 0.1 eV of the edge, that vertical distance is no smaller. The other spin's edge lies about 1.23 eV higher.", "Holes, whose edge lies at the zone-boundary point k = (0, 0, 0.5): 6.17 mₑ along b, 43.6 at 13° from [10−1] and 190 at 27° from the normal to the bc plane, with a harmonic mean of 15.8. Their density-of-states mass, that of one band with both spins which would hold as many carriers as all their valleys do, is 6.23 mₑ. At the edge's own wavevector, the next band of its spin lies 0.90 eV lower. Among the states within 0.1 eV of the edge, that vertical distance falls to about 0.64 eV. The other spin's edge lies about 0.27 eV lower.", "The gap of these bands, 1.79 eV, is well under HSE06's, 3.95, but HSE06 can overstate the gaps of such compounds, so either may be the nearer.", "The remaining notes are on the crystal's structure and ground state.", "Its volume ends 6% smaller than in the measured structure from which it began. The calculation leaves out thermal and zero-point expansion.", "The magnetic order is undecided, since the lowest states are too close to rank with confidence. The spins lie 7.3 Å or more apart and hardly couple, so they would be paramagnetic at all but the lowest temperatures.", "The gap depends on the order: in r²SCAN+rVV10 and on the same k-points, another state, with opposed spins and no net moment, has a gap that is 0.06 eV wider."]}, "run_times": {"this_property": ["r²SCAN+rVV10 single point with band energies, 4 runs (55 atoms, 96 k-points, spin-polarised): from 68 s (bands at 62 k-points) to 2.5 min (bands at 320 k-points) on 16 vCPUs (AMD EPYC), summing to 7.7 min.", "BoltzTraP2, band interpolation and Boltzmann transport (55 atoms, 3 bands, 140 irreducible k-points): 3 s on 4 vCPUs (AMD EPYC).", "Together these used 2.1 vCPU-hours."]}}